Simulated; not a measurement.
{"formula": "AgInSnSe3", "space_group": "Cmcm", "property": "Bader charges", "method": {"name": "r²SCAN+rVV10, with Bader's analysis of the density", "program": "our DFT code", "known_error": "In our tests on over 100 crystals, our DFT code's and VASP's mean charges of an element differed by 0.01 e in the median, and by about 0.3 e at most, in perchlorates, where our DFT code's match a calculation with all the electrons."}, "notes": ["Sites are numbered by element in the order of the structure's list, and are given only where an element's atoms differ by 0.05 e or more.", "A Bader charge is not an oxidation state: in a salt it's usually smaller, and in an alloy it also counts how the atoms share the space.", "Our own script averages the atoms' charges, and gives any maximum of the density on a bond between two like atoms of a non-metal or metalloid to those atoms.", "The values leave out spin–orbit coupling.", "The remaining notes are on the crystal's structure and ground state.", "r²SCAN+rVV10 puts Cu's and Ag's filled d levels too high, so such a compound's gap is typically 0.6 to 1.1 eV too narrow, and can close."], "values": {"mean_charges_e": {"Ag": 0.22, "In": 1.23, "Sn": 0.91, "Se": -0.79}, "charges_of_unlike_sites_e": {"Se1": -0.84, "Se2": -0.76}, "mean_basin_volumes_Å3": {"Ag": 22.0, "In": 16.5, "Sn": 23.3, "Se": 28.9}}, "structure": {"cell": {"a": 3.923, "b": 13.795, "c": 10.978}, "sites": [["Ag", "4c", 0, 0.343, 0.25], ["In", "4a", 0, 0, 0], ["Sn", "4c", 0, 0.6805, 0.25], ["Se", "4c", 0, 0.0409, 0.25], ["Se", "8f", 0, 0.3643, 0.0191]], "relaxed_in": "r²SCAN+rVV10", "starting_structure": "a calculated one from the Open Quantum Materials Database"}, "ground_state": {"method": "r²SCAN+rVV10", "program": "our DFT code", "energy_above_hull_meV_per_atom": 44, "magnetic_order": "none"}, "run_times": {"this_property": ["Our DFT code, r²SCAN+rVV10 single point with Bader charges (12 atoms, 144 k-points): 42 s on 4 vCPUs (AMD EPYC)."]}}